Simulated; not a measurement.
{"formula": "La4IrCu3", "space_group": "Pmm2", "property": "orbital make-up of the electronic states", "method": {"name": "r²SCAN, with Löwdin's projections of the states", "program": "our DFT code", "known_error": "In our tests on 61 crystals, our DFT code and VASP agreed within 0.05 eV on a centre and 1 point on a share nine times in ten, but another choice of orbitals often changes a share by 10 to 60% of itself, and typically moves a centre by 0.1 eV, or by 0.3 for an early metal's d and 0.7 for a metal's p."}, "notes": ["Our DFT code projects the states on free atoms' orbitals, made orthogonal by Löwdin's method, and our own script averages over energy, so counts and shares are approximate.", "A shell's centre is the mean energy of the middle 80% of its filled states, over all its element's atoms, and its marks are the means around their 10% and 90% points. Its count includes its share of the bonds, so a formally empty shell has one too.", "Energies are from the Fermi level, and states are counted down to −12 eV, or −17 for La 5d. A shell may have gaps between its marks, so its centre is a mean and needn't be a level. Weight in a distant band can pull a mark far out, and the centre too.", "Densities of states are of both spins, and are converged to about 5%, except beside narrow peaks and in dips. Those at the Fermi level are averaged over about 0.1 eV, so beside a steep edge they take in its tail.", "The rest of the states lies in shells that aren't named, such as most elements' outer s, or in no orbital, as between the atoms. Most metals' empty p shells aren't projected on, so their neighbours' counts and shares take in part of that weight.", "The d shell of La is wide enough to take in part of the neighbours' states, so its weight in the filled states and at the Fermi level can be too high.", "The f shell of La is empty in the free atom, so its count is mixed in from other states, and its weight in the filled states and at the Fermi level depends much on the projection.", "These states are calculated without spin–orbit coupling, which would split Ir 5d."], "caution": "The crystal's structure or ground state is in some doubt; see the notes after the results.", "structure": {"cell": {"a": 4.043, "b": 4.555, "c": 10.79}, "sites": [["La", "1a", 0, 0, 0], ["La", "1b", 0, 0.5, 0.2885], ["La", "1c", 0.5, 0, 0.5227], ["La", "1d", 0.5, 0.5, 0.7882], ["Ir", "1a", 0, 0, 0.7311], ["Cu", "1b", 0, 0.5, 0.5825], ["Cu", "1c", 0.5, 0, 0.2084], ["Cu", "1d", 0.5, 0.5, 0.084]], "relaxed_in": "r²SCAN", "starting_structure": "a calculated one from the Alexandria database"}, "values": {"filled_shells": {"La 5d": {"electrons_per_atom": 2.3, "centre_eV": -1.96, "lower_mark_eV": -4.1, "upper_mark_eV": -0.2}, "La 4f": {"electrons_per_atom": 0.2, "centre_eV": -1.8, "lower_mark_eV": -3.6, "upper_mark_eV": -0.2}, "Ir 5d": {"electrons_per_atom": 8.0, "centre_eV": -2.48, "lower_mark_eV": -3.7, "upper_mark_eV": -1.6}, "Cu 3d": {"electrons_per_atom": 9.7, "centre_eV": -3.22, "lower_mark_eV": -3.7, "upper_mark_eV": -2.5}}, "states_at_the_fermi_level_per_eV_per_atom": 0.8, "mean_states_per_eV_per_atom_in_ranges_from_the_fermi_level": {"−1.5 to 0 eV": 0.53, "−0.3 to 0 eV": 0.81, "0 to 0.3 eV": 0.86, "0 to 1.5 eV": 1.11}, "shares_at_the_fermi_level_percent": {"La 5d": 65, "La 4f": 6, "Ir 5d": 4, "Cu 3d": 3, "the rest": 22}, "states_at_the_fermi_level_per_eV_per_atom_of_its_element": {"La 5d": 1.04, "La 4f": 0.099, "Ir 5d": 0.25, "Cu 3d": 0.075}}, "ground_state": {"method": "r²SCAN", "program": "our DFT code", "energy_above_hull_meV_per_atom": 42, "magnetic_order": "ferromagnetic", "kind_of_order_is_decided_in_this_method": false}, "notes_on_the_results": {"notes": ["Within 1.5 eV of the Fermi level the density of states, per eV and atom and averaged over about 0.1 eV, is highest (1.51) at +1.15 eV. Within 1.5 eV of the Fermi level it is lowest (0.11) at −1.30 eV.", "The remaining notes are on the crystal's structure and ground state.", "The magnetic order is undecided, since the lowest states are too close to rank with confidence. DFT often gives a metal weak moments that the real one lacks, so this one's may not be real."]}, "run_times": {"this_property": ["Our DFT code, r²SCAN single point with density of states, 2 runs (8 atoms, 1,440-point k-mesh for the density of states, spin-polarised): 1.9 min (288 k-points) and 3.2 min (780 k-points) on 16 vCPUs (AMD EPYC)."]}}